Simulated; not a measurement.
{"what": "Modifying a surface, as before an etch: added HF, on fluorinated wurtzite ZnO(0001), with 5.6 bridging F per nm²", "coverage": "6 HF molecules in the cell, which is 5.5 per nm², or 1/2 for each (1×1) cell of the unreconstructed face", "series": "The coverage changes, through 1, 2, 4, 6 and 8 in the cell.", "method": "Plane-wave PAW DFT in our DFT code, with a smooth cutoff centred on 570 eV, a Γ-centred 2×2 mesh, a dipole correction, and Gaussian smearing of 0.02 eV, extrapolated to zero. Slabs and gases were relaxed in r²SCAN+rVV10. RPBE, rev-vdW-DF2 and HSE06 are single points on the r²SCAN+rVV10 structures and lattice, and of those only rev-vdW-DF2 has dispersion. The cell keeps the untreated lattice, so a modified layer can be strained. Energies have no zero-point, thermal or spin–orbit terms, and none is a barrier. Each slab's energy had a search for lower electronic states, spin-polarised ones included (a lighter one in HSE06). Each gas is the lowest of a few shapes, in each functional's own lowest spin, which needn't be the measured ground state.", "starting_surface": "Zn₄₈F₆H₆O₄₈, over 108.1 Å². The slab was cut from the bulk crystal, with 4 bilayers, of which the lowest 2 are held. It has one F for every two top Zn, at places that were sought with the learned potential PET-MAD and ranked in r²SCAN+rVV10. Its back has H on half of the O, which fills its bands. The slab is undoped, so the field of the crystal's spontaneous polarisation isn't screened by carriers.", "search": "Basin hopping with short anneals, on the learned potentials PET-MAD-XS and PET-MAD-S (1.6), which have no spin, tried 17,988 structures, with the added atoms on the surface, in its bonds and beneath it. From the lowest, 200 more were tried on another learned potential. The lowest structures at a neighbouring coverage (after a further search) were also tried here, first on a learned potential. The surface's own atoms could move, but none was added or lost. A structure didn't count if a molecule had come off (but for a hydride that hydrogen bonds hold), if two like added atoms had bonded, if one lay among the held atoms, or if it stood over 6 Å above the starting top. DFT calculated 17 of them and relaxed 5, with PET-MAD-S choosing the optimiser's steps. The lowest in this cell needn't be the real surface's form, nor one that it can reach.", "known_errors": "This surface's values haven't been checked against measurements. On elemental metals, r²SCAN+rVV10 overbound 14 measured adatoms by a mean 12% of their bonds (0.41 eV), and RPBE erred by 5%. Against nine measured enthalpies of reactions among main-group gases, the bare electronic energies were off by a mean 2% (0.16 eV) in r²SCAN+rVV10, 8% in RPBE, 5% in rev-vdW-DF2 and 2% in HSE06. Against four of tungsten's fluorides, which also lack spin–orbit coupling, r²SCAN+rVV10 overbound by a mean 7% (0.9 eV). Removal energies haven't been checked against measurements, and aren't etch rates. They can jump by several eV between coverages, with how well the hole heals. Of about 1,600 whose remaining atoms another calculation also reached, a fifth were over 10% lower with the rest in its lowest known form. RPBE's removal energies can be far below the others'. In one test each on Si, TiN and HfO₂, relaxing the slabs in RPBE at its own volume raised them by 1, 5 and 19% (up to 0.65 eV), which closed under a fifth of that difference. A second search, twice as hard and from another seed, ended over 0.05 eV a cell above or below the first in 3 of 78 plain overlayers, and in 33 of 76 rebuilt layers. Those 33 differed by a median 3% of the mean reaction energy (0.04 eV), and four by over 10%. On the same structures and one k-point, VASP differed from our DFT code by a mean 0.7% in both 173 reaction energies (0.01 eV) and 100 removal energies (0.03 eV). Lower structures can still have been missed. A rebuilt layer's shift of levels depends on the structure that its search ended in, which all the methods share. In 76 such layers a second search moved it by a mean 22% (0.24 eV) in r²SCAN+rVV10, and by up to 2 eV, with a change of sign. It moved 78 plain overlayers' shifts by a mean 4%, and seven of those by 0.05 to 0.5 eV.", "lowest_structure_in_r²SCAN+rVV10": "Back bonds broken in the cell: 18 (6 of them to the starting surface's bridging OH, NHₓ or F). Added atoms that lie beneath a neighbour, other than H on N, O or a halogen: 0. Still whole: 0 of the 6 HF. New bonds among the surface's own atoms: 12 Zn–F and 6 Zn–O.", "reaction_energies_eV (negative is downhill)": [{"reaction": "HF(g) → HF(surface, split or whole)", "mean_from_the_starting_surface": {"r²SCAN+rVV10": -1.63, "RPBE": -1.05, "rev-vdW-DF2": -1.36, "HSE06": -1.36}, "methods_on_its_sign": "they agree", "mean_from_4_to_6_in_the_cell": {"r²SCAN+rVV10": -1.74, "RPBE": -1.17, "rev-vdW-DF2": -1.49, "HSE06": -1.46}}], "taking_off_an_atom": {"about": "The energy to take one atom of the surface into the gas, alone or with ligands from within 5 Å. PET-MAD-S ranked up to 12 unlike atoms that have enough within that reach, mostly with only their own and the nearest others, and DFT relaxed what the easiest of those left behind. That had no further search, so each value is an upper bound on its reaction's energy in this cell. A lone atom was taken from a modified site. Bonds and moves are net changes, since a like atom can drop into the hole. Only these products were tried.", "from_this_surface": [{"leaves_as": "ZnF₂(g)", "its_unpaired_electrons_in_r²SCAN+rVV10": 0, "energy_eV": {"r²SCAN+rVV10": 4.77, "RPBE": 2.72, "rev-vdW-DF2": 3.93, "HSE06": 3.85}, "methods_on_the_sign": "they agree", "bonds_cut": {"Zn–F": 6, "Zn–O": 2}, "its_ligands": "It had 2 of its 2 ligands already.", "atoms_tried": 2, "largest_move_of_the_rest_Å": 0.71}, {"leaves_as": "H₂O(g)", "its_unpaired_electrons_in_r²SCAN+rVV10": 0, "energy_eV": {"r²SCAN+rVV10": 2.5, "RPBE": 1.73, "rev-vdW-DF2": 2.21, "HSE06": 2.16}, "methods_on_the_sign": "they agree", "bonds_cut": {"O–H": 1, "Zn–O": 3}, "its_ligands": "It had 1 of its 2 ligands, and took 1 from other atoms.", "atoms_tried": 2, "largest_move_of_the_rest_Å": 0.39}]}, "the_modified_layer": {"about": "All in r²SCAN+rVV10, as means over each group. For the surface's own atoms, two numbers are the values before and after the modification. Bonds are judged by distance. A back bond joins two of the starting surface's atoms, other than H and terminal groups, and counts as broken once it's 25% longer or another atom has gone into it. ICOHP (more negative for a stronger covalent bond, and not a bond energy) and the bond order ICOBI come from our DFT code's own, still provisional projection, and compare only between bonds of the same elements. Bader's charges are left out where their basins are in doubt. Löwdin's depend on the projection, and show only trends. The starting surface already has atoms like the added ones, so which count as added, here and in the structure, goes only by matching their places, and differs from the net change. That also counts any contact that has only slipped across our limit for a bond, with hardly a move.", "added_atoms": [{"atoms": "6 F, bonded to 3 Zn", "height_over_those_Å": 1.09, "Bader_charge_e": -0.79, "Löwdin_charge_e": -0.74, "F–Zn": {"length_Å": 2.107, "range_Å": [2.07, 2.18], "ICOHP_eV": -1.06, "ICOBI": 0.12}}, {"atoms": "6 H, bonded to 1 O", "height_over_those_Å": 0.96, "Bader_charge_e": 0.57, "Löwdin_charge_e": 0.41, "H–O": {"length_Å": 0.963, "ICOHP_eV": -9.33, "ICOBI": 0.81}}], "net_change_in_the_count_of_F_atoms, by_their_bonds_to_atoms_other_than_H": {"F with 4": 6}, "lowest_and_highest_added_atom_over_the_starting_top_Å": [0.28, 0.96], "mean_distance_to_the_nearest_like_added_atom_Å": {"H": 3.22, "F": 3.23}, "the_surface's_atoms": [{"atoms": "6 lifted O, bonded to 1 H of the added atoms", "rise_Å": 2.02, "Bader_charge_e": [-1.29, -1.22], "change_of_Löwdin_charge_e": 0.31, "back_bonds_an_atom": {"before": 4.0, "kept": 2.0, "broken": 2.0, "new": {"Zn": 1.0}}, "kept_back_bonds": {"to": "Zn", "length_Å": [1.954, 2.081], "ICOHP_eV": [-1.94, -1.67], "ICOBI": [0.242, 0.211]}}, {"atoms": "6 Zn, bonded to 1 F of the added atoms", "rise_Å": 0.2, "Bader_charge_e": [1.37, 1.4], "change_of_Löwdin_charge_e": 0.0, "back_bonds_an_atom": {"before": 5.0, "kept": 4.0, "broken": 1.0, "new": {"O": 1.0}}, "kept_back_bonds": {"to": "F, O", "length_Å": [2.061, 2.128], "ICOHP_eV": [-1.59, -1.39], "ICOBI": [0.21, 0.178]}}, {"atoms": "6 Zn, bonded to 2 F of the added atoms", "rise_Å": 0.57, "Bader_charge_e": [1.32, 1.43], "change_of_Löwdin_charge_e": 0.03, "back_bonds_an_atom": {"before": 4.0, "kept": 3.0, "broken": 1.0, "new": {"F": 1.0}}, "kept_back_bonds": {"to": "F, O", "length_Å": [1.981, 2.08], "ICOHP_eV": [-1.86, -1.6], "ICOBI": [0.239, 0.201]}}], "broken_back_bonds_in_the_cell": 18}, "levels_eV": {"about": "The edges are the highest filled and lowest empty levels on the mesh, from the vacuum over the top face. The whole slab's are often states of its untreated back, so the upper half's take only levels with a third or more of their weight above about the starting slab's middle, and can jump by 1 eV or more as a level crosses that share. They are a thin slab's, which may be surface states, and aren't the bulk's ionisation energy or electron affinity.", "edges": {"r²SCAN+rVV10": {"before": {"whole_slab": [-6.83, -5.19], "upper_half": [-6.83, -5.19]}, "after": {"whole_slab": [-5.58, -4.06], "upper_half": [-5.58, -4.06]}}, "HSE06": {"before": {"whole_slab": [-7.66, -4.72], "upper_half": [-7.66, -4.72]}, "after": {"whole_slab": [-6.49, -3.7], "upper_half": [-6.49, -2.57]}}}, "rise_of_the_vacuum_level_over_the_held_atoms'_potential": {"r²SCAN+rVV10": -1.0, "RPBE": -0.98, "rev-vdW-DF2": -1.07, "HSE06": -0.88}}, "other_structures": {"others_that_r²SCAN+rVV10_relaxed_to_within_0.01_to_0.2_eV_a_cell": 1, "some_with_other_sites_or_bonds (which needn't be the next lowest)": [{"r²SCAN+rVV10_energy_above_this_one_eV_a_cell": 0.26, "added_atoms": "6 F bonded to 4 Zn, with at least one of those over 0.6 Å above it; 6 H bonded to 1 O. Broken bonds of the surface's own: 12. New ones: 6."}]}, "structure": {"about": "Relaxed in r²SCAN+rVV10, in Cartesian Å, and without its 66 deepest atoms.", "cell": [[11.174, 0.0, 0.0], [-5.587, 9.677, 0.0], [0.0, 0.0, 30.0]], "added": ["H 5.30 6.41 13.59", "H 5.30 9.64 13.59", "H -0.29 6.41 13.59", "H -0.29 9.64 13.59", "H -0.29 3.19 13.59", "H 5.30 3.19 13.59", "F 2.70 8.03 12.91", "F 8.29 1.58 12.91", "F 2.70 1.58 12.91", "F -2.88 8.03 12.91", "F 2.70 4.80 12.91", "F 8.29 4.80 12.91"], "others": ["O 5.33 6.41 12.63", "O 5.33 9.64 12.63", "O -0.25 6.41 12.63", "O -0.25 9.64 12.63", "O -0.25 3.19 12.63", "O 5.33 3.19 12.63", "Zn 9.07 3.19 11.87", "Zn -2.11 9.64 11.87", "Zn 3.48 3.19 11.87", "Zn 3.48 9.64 11.87", "Zn 3.48 6.41 11.87", "Zn -2.10 6.41 11.87", "Zn 0.87 8.03 11.74", "Zn 6.46 8.03 11.74", "Zn 0.87 4.80 11.73", "Zn 6.46 4.80 11.73", "Zn 0.87 1.58 11.73", "Zn 6.46 1.58 11.73", "O -3.80 9.64 10.87", "O 1.78 6.41 10.87", "O 1.78 9.64 10.87", "O 1.78 3.19 10.87", "O 7.37 6.41 10.87", "O 7.37 3.19 10.87", "F 4.48 1.58 10.64", "F -1.10 4.80 10.64", "F 4.48 4.80 10.64", "F -1.11 8.03 10.64", "F 10.07 1.58 10.64", "F 4.48 8.03 10.64", "Zn -3.80 9.64 8.96", "Zn 1.79 6.41 8.96", "Zn 1.79 9.64 8.96", "Zn 7.38 6.41 8.96", "Zn 1.79 3.19 8.96", "Zn 7.38 3.19 8.96", "Zn -1.03 8.03 8.66", "Zn 4.56 1.58 8.66", "Zn 4.56 4.81 8.66", "Zn 10.15 1.58 8.66", "Zn 4.56 8.03 8.66", "Zn -1.03 4.81 8.66"]}, "run_times": ["r²SCAN+rVV10 relaxation of the starting surface in our DFT code, with other functionals' single points (108 atoms): 796 s on 16 vCPUs (AMD EPYC).", "r²SCAN+rVV10 relaxations of a gas in our DFT code, with other functionals' single points, 3 runs (2 to 3 atoms): 800 to 1,851 s each on 8 vCPUs (AMD EPYC, Intel Xeon).", "relaxations with the treatment undone, on the learned potential PET-MAD-S (1.6): 38 s on 16 vCPUs (Intel Xeon).", "HSE06 single points in our DFT code, from r²SCAN+rVV10's states (108 atoms): 33 s on one H200.", "basin hopping on the learned potentials PET-MAD-XS and PET-MAD-S (1.6), 3 runs (120 atoms): 2,624 to 3,460 s each on 16 vCPUs (AMD EPYC, Intel Xeon).", "random changes to structures, with no calculation: 8 s on 4 vCPUs (AMD EPYC).", "relaxations with a learned potential, and not DFT, 2 runs (120 atoms): 2 to 22 s each on one shared H100.", "r²SCAN+rVV10 relaxations of a coverage's candidates in our DFT code, with other functionals' single points (120 atoms): 2,346 s on 16 vCPUs (Intel Xeon).", "r²SCAN+rVV10 relaxations of the surfaces that products leave behind, in our DFT code, with other functionals' single points (117 atoms): 1,229 s on 16 vCPUs (Intel Xeon).", "HSE06 single points in our DFT code, from r²SCAN+rVV10's states (117 atoms): 1,656 s on 32 vCPUs (Intel Xeon)."]}